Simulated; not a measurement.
{"formula": "FeNi", "space_group": "C2/m", "property": "optical response and colour of a metal", "method": {"name": "r²SCAN", "program": "dft", "known_error": "In our tests on 21 metals, its reflectance near 633 nm missed the measured one by 4 percentage points in the median, but by 19 to 28 in copper, TiN and AuAl₂, and in an earlier test by 38 in VN."}, "notes": ["The spectrum is that of independent particles, without local fields or spin–orbit coupling. The free electrons' damping isn't calculated, but taken as 0.1 eV. The transitions between bands are smeared by 0.1 eV, and their lifetimes, which would smooth peaks and dips, are left out.", "A reflectance is a flat surface's at normal incidence, and the colour is that of its mirror reflection in daylight. They and ε are means over polarisations. The film is free-standing and has that mean ε, and the sunlight is AM1.5G. The sphere is far smaller than the wavelength, and a value for a range is a mean over photon energy.", "These are the figures of the magnetic order that is given, and can change much with that order. The plasma energy and colour can be far off if the moments are false.", "The lowest plasmon is taken as the first energy at which ε₁ rises through zero with an ε₂ under 2, or under 5 if that zero is sharp. The strongest peak of energy loss can lie far higher. Over 8 eV ε₁ often grazes zero, so the plasmon can be many eV wide, and another zero could have counted. Its energy hasn't been tested against measurement.", "The remaining notes are on the crystal's structure and ground state.", "r²SCAN puts the magnetic metals Cr, Fe and Co too low in energy beside many of their compounds, so one that has been made can seem unstable, most of all where that element is among its competing phases.", "r²SCAN can give a metal moments that are too large, or that the real one lacks, and can choose the wrong order."], "caution": "The crystal's structure or ground state is in some doubt; see the notes after the results.", "values": {"unscreened_plasma_energy_of_free_electrons_eV": 6.73, "least_unscreened_plasma_energy_over_polarisations_eV": 5.79, "polarisation_of_plasmon_and_onset": "in the direction in which the crystal conducts best", "lowest_plasmon_eV": 11.72, "interband_onset_eV": null, "reflectance_percent": {"450 nm": 59, "550 nm": 62, "633 nm": 64, "650 nm": 64}, "permittivity_at_633_nm": {"ε1": -7.9, "ε2": 23}, "interband_ε2": {"0.5 eV": 40, "0.75 eV": 28, "1 eV": 24, "1.25 eV": 27, "1.5 eV": 27, "2 eV": 22, "3 eV": 15, "5 eV": 6.2}, "plasmonic_quality_−ε1/ε2_at_633_nm": 0.34, "colour_CIELAB": {"L*": 83, "a*": 1, "b*": 3, "C*": 3}, "sunlight_absorbed_by_an_opaque_piece_percent": 33, "daylight_through_a_10_nm_film_percent": 20, "width_of_hyperbolic_range_eV": 0.0, "absorption_of_a_small_sphere_in_water_um2_per_um3": {"400 to 700 nm": 14, "700 to 1350 nm": 4.5}, "mean_interband_ε2_from_800_to_2500_nm": 28}, "structure": {"cell": {"a": 4.221, "b": 2.603, "c": 8.366, "beta": 102.53}, "sites": [["Fe", "4i", 0.2053, 0, 0.3712], ["Ni", "4i", 0.2748, 0, 0.876]], "relaxed_in": "r²SCAN", "starting_structure": "a calculated one from the Alexandria database"}, "ground_state": {"method": "r²SCAN", "program": "dft", "energy_above_hull_meV_per_atom": 91, "magnetic_order": "ferromagnetic"}, "notes_on_the_results": {"notes": ["The free electrons' plasma energy is 6.73 eV (7.2 along a, 7.1 along b and 5.8 perpendicular to the ab plane). The plasmon is given for light polarised in the direction in which the crystal conducts best. That polarisation's ε₁ first rises through zero at 10.06 eV, but with an ε₂ of 2.4 that is too damped to count as a plasmon. With such a loss a zero counts only if its width is under a fifth of its energy, and this one's width is 6.12 eV. The lowest zero that is sharp, or has little loss, is the plasmon at 11.72 eV.", "Up to 8 eV, the mean ε₂ of the transitions between bands has a local peak of 4.4 at 7.2 eV. For light polarised in the direction in which the crystal conducts best, the ε₂ of the transitions between bands is already over 1 at 0.3 eV, the lowest energy that is looked at, so no onset is given. A clear window, in which it stays under 1 just above the plasmon, is looked for only where the plasmon lies under 5 eV.", "At 633 nm, by axis, ε is −13 + 23i along b, −11 + 22i at 5° from a and −0.08 + 26i nearly perpendicular to the ab plane. Depending on the polarisation, the reflectance runs from 58 to 68%, a contrast of 10 points.", "The absorption of a small sphere of it in water has no strong, clear peak between 0.5 and 5 eV, but rises to 86 μm² per μm³ by 5 eV. The sphere's plasmon needs ε₁ near −3.5 and a small ε₂.", "From 6.98 eV to 7.24 eV, ε₁ is negative for one polarisation and positive for another, and that is the widest of several such stretches. But to count as hyperbolic it has to be larger in size than ε₂ in both, and no such range is 0.05 eV wide. Within that stretch it comes nearest at 7.08 eV, where ε is −0.36 + 3.7i along b and 0.34 + 4.2i nearly perpendicular to the ab plane.", "The remaining notes are on the crystal's structure and ground state.", "The crystal lies 91 meV per atom above another structure of this formula, a measured one (COD 9010017) in space group P4/mmm."]}, "run_times": {"this_property": ["r²SCAN single point with independent-particle optics (4 atoms, 5,103 k-points, 76 bands, k·p interpolation between the k-points, spin-polarised): 2.0 min on 16 vCPUs (Intel Xeon)."]}}